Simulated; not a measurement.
{"formula": "Ca3Ir2Sn4", "space_group": "C2/m", "property": "relaxed structure and formation energy", "method": {"name": "r²SCAN", "program": "dft", "known_error": "On alloys and other crystals with few anions or none in our tests, it missed measured formation enthalpies by 0.05 eV per atom and volumes by 1.5% on average. Its competing phases and elements may have used any of our builds. Put on one zero, their energies agreed within 0.13 meV per atom in nine of ten, but about one magnetic run in fifty ended in another state."}, "notes": ["DFT took every step of the relaxation. No distortion of lower symmetry was looked for, except any that an order of spins or orbitals brings, so the crystal may be unstable against one.", "The values with spin–orbit coupling rest on a further run, with no atom moved. All the others leave it out.", "The hull is built from a list of measured and predicted phases of these elements, in the same method. Most of those were relaxed by a learned potential and then loosely by DFT, which in a few left the potential's cell as it was.", "In our tests the cohesive energies of 22 transition metals missed by 0.4 eV per atom on average, and a compound carries its elements' errors in proportion.", "The states at the Fermi level are averaged over about 0.1 eV.", "A label such as Ca1 counts that element's sites, in the structure's order.", "The formation energy is relative to fcc Ca, fcc Ir and grey Sn.", "Our list of phases has no other structure of this formula, so none was compared.", "r²SCAN puts grey tin, the reference for Sn, about 0.1 eV per atom too far below white tin, the metal (against the real difference in Mehl et al., arXiv:2010.07168). So a metal's formation energy can be about 0.1 eV too high for each Sn atom, as our fit to measured intermetallics also finds, with a wide scatter. That changes its energy above the hull only where elemental Sn is a competing phase."], "caution": "Some of these results are doubtful; see the notes after them.", "structure": {"cell": {"a": 11.154, "b": 4.681, "c": 9.1, "beta": 108.85}, "sites": [["Ca", "2a", 0, 0, 0], ["Ca", "4i", 0.3804, 0, 0.3138], ["Ir", "4i", 0.3381, 0, 0.6744], ["Sn", "4i", 0.1199, 0, 0.4252], ["Sn", "4i", 0.2844, 0, 0.9265]], "relaxed_in": "r²SCAN", "before_relaxation": {"source": "a calculated one from the Alexandria database", "space_group": "C2/m", "cell": {"a": 11.169, "b": 4.736, "c": 9.133, "beta": 110.19}, "sites": [["Ca", "2a", 0, 0, 0], ["Ca", "4i", 0.3769, 0, 0.3146], ["Ir", "4i", 0.3428, 0, 0.6784], ["Sn", "4i", 0.1182, 0, 0.4243], ["Sn", "4i", 0.2855, 0, 0.9291]]}}, "values": {"formation_energy_eV_per_atom": -0.588, "energy_above_hull_meV_per_atom": 75, "cohesive_energy_eV_per_atom": 4.31, "band_gap_eV": 0.0, "states_at_fermi_level_per_eV_per_atom": 0.4, "unenhanced_sommerfeld_coefficient_mJ_per_K2_per_mol_of_atoms": 0.94, "density_g_per_cm3": 7.23, "volume_Å3_per_atom": 24.98, "magnetic_order": "none", "formation_energy_with_spin_orbit_eV_per_atom": -0.579, "band_gap_with_spin_orbit_eV": 0.0, "states_at_fermi_level_with_spin_orbit_per_eV_per_atom": 0.42, "dimensions_of_bonding": 3, "is_polar": false, "nearest_neighbours_Å": {"Ir–Sn": 2.55, "Ca–Ir": 3.11, "Ca–Sn": 3.27}, "neighbours": {"Ca1": "8 Sn (4 at 3.27, 2 at 3.45 and 2 at 3.66 Å) and 4 Ir at 3.75 Å", "Ca2": "4 Ir (1 at 3.11, 2 at 3.41 and 1 at 3.46 Å), 8 Sn at 3.32 to 3.45 Å and 1 Ca at 3.57 Å", "Ir": "4 Sn (1 at 2.55, 2 at 2.61 and 1 at 2.74 Å) and 6 Ca at 3.11 to 3.75 Å", "Sn1": "3 Ir (2 at 2.61 and 1 at 2.74 Å), 6 Ca at 3.34 to 3.66 Å and 3 Sn (1 at 3.37 and 2 at 3.63 Å)", "Sn2": "1 Ir at 2.55 Å, 2 Sn at 2.92 Å and 6 Ca at 3.27 to 3.45 Å"}, "shortest_distances_of_other_pairs_Å": {"Ir–Ir": 3.92}, "lowest_mixture_of_other_formulas": [{"formula": "CaIrSn2", "space_group": "Cmcm", "share_of_atoms": 0.518, "formation_energy_eV_per_atom": -0.629, "structure_is_from": "the Materials Project"}, {"formula": "Ca3IrSn3", "space_group": "C2/m", "share_of_atoms": 0.389, "formation_energy_eV_per_atom": -0.712, "structure_is_from": "Alexandria"}, {"formula": "Ca2Ir2Sn", "space_group": "C2/c", "share_of_atoms": 0.093, "formation_energy_eV_per_atom": -0.651, "structure_is_by_analogy": true}], "energy_above_that_mixture_meV_per_atom": 75, "lower_form_from_a_second_start": {"space_group": "C2/m", "cell": {"a": 11.03, "b": 4.8, "c": 8.989, "beta": 120.44}, "sites": [["Ca", "2a", 0, 0, 0], ["Ca", "4i", 0.3482, 0, 0.3254], ["Ir", "4i", 0.3854, 0, 0.721], ["Sn", "4i", 0.1113, 0, 0.4209], ["Sn", "4i", 0.3282, 0, 0.9755]]}}, "notes_on_the_results": {"notes": ["Started from a learned potential's guess instead, DFT relaxes the crystal into another form, with space group C2/m and 22.79 Å³ per atom, which is 20 meV per atom lower, and which the energy above the hull doesn't count.", "Neighbours in that form: Ca1 has 8 Sn (4 at 3.00, 2 at 3.33 and 2 at 3.74 Å), 4 Ir at 3.23 Å and 2 Ca at 3.45 Å. Ca2 has 8 Sn at 3.04 to 3.52 Å, 4 Ir (1 at 3.17, 1 at 3.37 and 2 at 3.39 Å) and 2 Ca at 3.23 and 3.45 Å. Ir has 5 Sn at 2.66 to 2.95 Å and 6 Ca at 3.17 to 3.39 Å. Sn1 has 3 Ir (2 at 2.73 and 1 at 2.86 Å), 6 Ca at 3.14 to 3.52 Å and 1 Sn at 3.40 Å. Sn2 has 2 Ir at 2.66 and 2.95 Å, 6 Ca at 3.00 to 3.74 Å and 2 Sn at 3.11 Å [1 more Sn at 3.59 Å].", "The other values and the later notes are of the crystal, and not of that form.", "No lower state came from starting with parallel or opposed spins."]}, "run_times": {"relaxation_and_ground_state": ["The learned potential PET-MAD, first guess at the structure, which DFT may not use (9 atoms): 14 s on 4 vCPUs (AMD EPYC).", "r²SCAN single point, 7 runs (9 atoms): from 11 s to 17 s (both of those: 192 k-points, light settings) on 4 vCPUs (AMD EPYC), summing to 96 s.", "r²SCAN single point, 16 runs: from 7 s (9 atoms, 480 k-points) to 22 s (18 atoms, 96 k-points, spin-polarised, light settings) on 16 vCPUs (AMD EPYC), summing to 3.5 min.", "r²SCAN relaxation, 3 runs (9 atoms): from 8 s (72 k-points, 5 steps) to 15 s (200 k-points, 6 steps) on 16 vCPUs (AMD EPYC), summing to 32 s.", "r²SCAN single point with band energies (9 atoms, 240 k-points, bands at 264 k-points): 17 s on 16 vCPUs (AMD EPYC).", "r²SCAN single point with density of states (9 atoms, 100 k-points, 800-point k-mesh for the density of states): 13 s on 16 vCPUs (AMD EPYC).", "r²SCAN+SOC single point with density of states (9 atoms, 100 k-points, 800-point k-mesh for the density of states): 41 s on 16 vCPUs (AMD EPYC).", "Together these used 92 vCPU-minutes."]}}